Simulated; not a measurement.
{"formula": "MgIrSn4", "space_group": "I4/mcm", "property": "orbital make-up of the electronic states", "method": {"name": "r²SCAN, with Löwdin's projections of the states", "program": "our DFT code", "known_error": "In our tests on 61 crystals, our DFT code and VASP agreed within 0.05 eV on a centre and 1 point on a share nine times in ten, but another choice of orbitals often changes a share by 10 to 60% of itself, and typically moves a centre by 0.1 eV, or by 0.3 for an early metal's d and 0.7 for a metal's p."}, "notes": ["Our DFT code projects the states on free atoms' orbitals, made orthogonal by Löwdin's method, and our own script averages over energy, so counts and shares are approximate.", "A shell's centre is the mean energy of the middle 80% of its filled states, over all its element's atoms, and its marks are the means around their 10% and 90% points. Its count includes its share of the bonds, so a formally empty shell has one too.", "Energies are from the Fermi level, and states are counted down to −12 eV, or −17 for Sn 5s and Sn 5p. A shell may have gaps between its marks, so its centre is a mean and needn't be a level. Weight in a distant band can pull a mark far out, and the centre too.", "Densities of states are of both spins, and are converged to about 5%, except beside narrow peaks and in dips. Those at the Fermi level are averaged over about 0.1 eV, so beside a steep edge they take in its tail.", "The rest of the states lies in shells that aren't named, such as most elements' outer s, or in no orbital, as between the atoms. Most metals' empty p shells aren't projected on, so their neighbours' counts and shares take in part of that weight.", "These states are calculated without spin–orbit coupling, which would split Ir 5d and Sn 5p.", "The remaining notes are on the crystal's structure and ground state.", "r²SCAN puts grey tin, the reference for Sn, about 0.1 eV per atom too far below white tin, the metal (against the real difference in Mehl et al., arXiv:2010.07168). So a metal's formation energy can be about 0.1 eV too high for each Sn atom, as our fit to measured intermetallics also finds, with a wide scatter. That changes its energy above the hull only where elemental Sn is a competing phase."], "values": {"filled_shells": {"Ir 5d": {"electrons_per_atom": 8.2, "centre_eV": -3.36, "lower_mark_eV": -5.4, "upper_mark_eV": -1.7}, "Sn 5s": {"electrons_per_atom": 1.6, "centre_eV": -7.51, "lower_mark_eV": -10.7, "upper_mark_eV": -2.3}, "Sn 5p": {"electrons_per_atom": 2.7, "centre_eV": -3.89, "lower_mark_eV": -8.6, "upper_mark_eV": -1.2}}, "states_at_the_fermi_level_per_eV_per_atom": 0.45, "mean_states_per_eV_per_atom_in_ranges_from_the_fermi_level": {"−1.5 to 0 eV": 0.29, "−0.3 to 0 eV": 0.43, "0 to 0.3 eV": 0.41, "0 to 1.5 eV": 0.48}, "shares_at_the_fermi_level_percent": {"Sn 5p": 39, "Ir 5d": 25, "Sn 5s": 24, "the rest": 12}, "states_at_the_fermi_level_per_eV_per_atom_of_its_element": {"Ir 5d": 0.68, "Sn 5s": 0.16, "Sn 5p": 0.27}}, "structure": {"cell": {"a": 6.77, "c": 11.707}, "sites": [["Mg", "4c", 0, 0, 0], ["Ir", "4a", 0, 0, 0.25], ["Sn", "16l", 0.1552, 0.6552, 0.14]], "relaxed_in": "r²SCAN", "starting_structure": "a calculated one, made by putting other elements into a structure from the Materials Project or the Crystallography Open Database and relaxing it with the learned potential PET-OMat"}, "ground_state": {"method": "r²SCAN", "program": "our DFT code", "energy_above_hull_meV_per_atom": 88, "magnetic_order": "none"}, "notes_on_the_results": {"notes": ["Within 1.5 eV of the Fermi level the density of states, per eV and atom and averaged over about 0.1 eV, is highest (0.55) at +0.80 eV. Within 1.5 eV of the Fermi level it is lowest (0.13) at −0.55 eV."]}, "run_times": {"this_property": ["Our DFT code, r²SCAN single point with density of states (12 atoms, 6×6×6 k-mesh, 11×11×11 k-mesh for the density of states): 36 s on 16 vCPUs (Intel Xeon)."]}}